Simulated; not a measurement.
{"formula": "Zr3PtAl3Si2", "space_group": "P-62m", "property": "orbital make-up of the electronic states", "method": {"name": "r²SCAN, with Löwdin's projections of the states", "program": "our DFT code", "known_error": "In our tests on 61 crystals, our DFT code and VASP agreed within 0.05 eV on a centre and 1 point on a share nine times in ten, but another choice of orbitals often changes a share by 10 to 60% of itself, and typically moves a centre by 0.1 eV, or by 0.3 for an early metal's d and 0.7 for a metal's p."}, "notes": ["Our DFT code projects the states on free atoms' orbitals, made orthogonal by Löwdin's method, and our own script averages over energy, so counts and shares are approximate.", "A shell's centre is the mean energy of the middle 80% of its filled states, over all its element's atoms, and its marks are the means around their 10% and 90% points. Its count includes its share of the bonds, so a formally empty shell has one too.", "Energies are from the Fermi level, and states are counted down to −12 eV, or −17 for Zr 4d, Al 3p and Si 3p. A shell may have gaps between its marks, so its centre is a mean and needn't be a level. Weight in a distant band can pull a mark far out, and the centre too.", "Densities of states are of both spins, and are converged to about 5%, except beside narrow peaks and in dips. Those at the Fermi level are averaged over about 0.1 eV, so beside a steep edge they take in its tail.", "The rest of the states lies in shells that aren't named, such as most elements' outer s, or in no orbital, as between the atoms. Most metals' empty p shells aren't projected on, so their neighbours' counts and shares take in part of that weight.", "These states are calculated without spin–orbit coupling, which would split Pt 5d."], "caution": "The crystal's structure or ground state is in some doubt; see the notes after the results.", "structure": {"cell": {"a": 6.743, "c": 3.898}, "sites": [["Zr", "3f", 0.4157, 0, 0], ["Pt", "1a", 0, 0, 0], ["Al", "3g", 0.753, 0, 0.5], ["Si", "2d", "1/3", "2/3", 0.5]], "relaxed_in": "r²SCAN", "starting_structure": "a calculated one from the Alexandria database"}, "values": {"filled_shells": {"Zr 4d": {"electrons_per_atom": 3.2, "centre_eV": -2.45, "lower_mark_eV": -6.5, "upper_mark_eV": -0.2}, "Pt 5d": {"electrons_per_atom": 9.0, "centre_eV": -4.84, "lower_mark_eV": -6.2, "upper_mark_eV": -2.9}, "Al 3p": {"electrons_per_atom": 2.2, "centre_eV": -4.15, "lower_mark_eV": -8.7, "upper_mark_eV": -1.0}, "Si 3p": {"electrons_per_atom": 3.0, "centre_eV": -3.66, "lower_mark_eV": -6.5, "upper_mark_eV": -1.8}}, "states_at_the_fermi_level_per_eV_per_atom": 0.62, "mean_states_per_eV_per_atom_in_ranges_from_the_fermi_level": {"−1.5 to 0 eV": 0.41, "−0.3 to 0 eV": 0.73, "0 to 0.3 eV": 0.59, "0 to 1.5 eV": 0.49}, "shares_at_the_fermi_level_percent": {"Zr 4d": 67, "Al 3p": 12, "Pt 5d": 6, "Si 3p": 5, "the rest": 10}, "states_at_the_fermi_level_per_eV_per_atom_of_its_element": {"Zr 4d": 1.25, "Pt 5d": 0.34, "Al 3p": 0.23, "Si 3p": 0.15}}, "ground_state": {"method": "r²SCAN", "program": "our DFT code", "energy_above_hull_meV_per_atom": 87, "magnetic_order": "ferromagnetic"}, "notes_on_the_results": {"notes": ["Within 1.5 eV of the Fermi level the density of states, per eV and atom and averaged over about 0.1 eV, is highest (0.75) at −0.20 eV. It stays above half of that from −0.58 to +0.47 eV. Within 1.5 eV of the Fermi level it is lowest (0.25) at −1.10 eV.", "The remaining notes are on the crystal's structure and ground state.", "DFT often gives a metal weak moments that the real one lacks, so this one's may not be real."]}, "run_times": {"this_property": ["Our DFT code, r²SCAN single point with density of states (9 atoms, 324 k-points, 2,057-point k-mesh for the density of states, spin-polarised): 27 s on 16 vCPUs (AMD EPYC)."]}}